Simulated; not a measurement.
{"formula": "ZnCr2S4", "space_group": "Fd-3m", "property": "the optical frequencies, with the atoms that move in each", "method": {"name": "lattice dynamics at Γ, starting from the crystal as relaxed in revPBE", "program": "our DFT code", "run_in": "revPBE", "as_run": ["Our DFT code calculated the vibrations at Γ by perturbation theory in revPBE, for the relaxed crystal, in its magnetic order and averaged over that order's domains."], "in_general": "The harmonic frequencies at the zone centre of the primitive cell are calculated in the ground state's own method and magnetic order, for a metal or an insulator. They leave out the longitudinal shift, anharmonicity and the rest of the zone, so they can't show that a crystal is stable. Against 15 or more crystals' measurements, r²SCAN's and HSE06's highest frequency was typically 2 or 3% off, more if soft. Our DFT code gives the force constants, or VASP the forces on displaced atoms, from which our own scripts take them. The scripts impose the crystal's symmetry and the acoustic sum rule, and find the modes."}, "notes": ["Our DFT code calculated the vibrations at Γ by perturbation theory in revPBE, for the relaxed crystal, in its magnetic order and averaged over that order's domains."], "structure": {"origin_choice": 2, "cell": {"a": 10.097}, "sites": [["Zn", "8a", 0.125, 0.125, 0.125], ["Cr", "16d", 0.5, 0.5, 0.5], ["S", "32e", 0.2604, 0.2604, 0.2604]], "relaxed_in": "revPBE", "starting_structure": "a measured one from the Crystallography Open Database"}, "values": {"lowest_optical_vibration_at_Γ_in_cm⁻¹": 114, "highest_vibration_at_Γ_without_the_longitudinal_shift_in_cm⁻¹": 360}, "notes_on_the_results": {"notes": ["Optical vibrations at Γ in cm⁻¹, each with the element that has the largest share of its kinetic energy: 114 (×3, 50% Zn), 124 (×3, 88% Zn), 134 (×3, 58% Cr), 191 (×2, 80% Cr), 227 (×3, 50% Cr), 231 (×3, 100% S), 243 (×2, 100% S), 266 (81% Cr), 273 (×3, 94% S), 286 (×3, 58% S), 289 (×2, 80% S), 310 (×3, 51% Cr), 322 (×3, 94% S), 350 (×3, 62% S), 352 (81% S), 360 (100% S). In a polar crystal these are the transverse frequencies.", "Each element's frequency in cm⁻¹, if one of its atoms moved in every primitive cell, all in step, with the other atoms held, as a root mean square over sites and directions: Zn 152, Cr 238 and S 271. The root mean square of all the frequencies at Γ, with the three acoustic ones as zero, is 247 cm⁻¹."]}, "run_times": {"this_calculation": ["Our DFT code, revPBE DFPT Γ-point phonons with their ground state (28 atoms, 75 k-points, spin-polarised): 46 min on 16 vCPUs (AMD EPYC)."]}}